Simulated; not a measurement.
{"formula": "Sc3NiZn8", "space_group": "R3m", "property": "electric field gradients and quadrupole couplings", "method": {"name": "r²SCAN", "program": "our DFT code", "known_error": "In our tests on 74 crystals, 83 quadrupole couplings of various elements lay typically 10% from the measured ones, and within 25% four times in five, though small ones can be far off."}, "notes": ["The gradients are for atoms at rest. Vzz is the tensor's principal value of largest size. A coupling is the size of eQVzz/h, for the isotope's tabulated quadrupole moment Q (Stone, IAEA, INDC(NDS)-0833, 2021). A site's number counts its element's sites in the structure's order.", "The gradient at Ni is less sure than the known error says. In our repeats of gradients over 0.3 × 10²¹ V/m² that passed our other checks, our DFT code's and VASP's sizes differed by over a quarter at 17 of 48 sites of Ni and 12 of 44 of Ir, against 4% of all others.", "At Ni, Zn1, Zn2, Zn3 and Zn4, a coarser mesh of k-points may change the gradient by up to a quarter, or by 0.04 × 10²¹ V/m² where it is small."], "values": {"sites": {"Sc1": {"Vzz_1e21_V_per_m2": -1.45, "asymmetry": 0.0, "Vzz_axis": "along c (towards a neighbouring Sc)", "isotope": "45Sc", "quadrupole_coupling_size_MHz": 7.7, "highest_NQR_line_MHz": 1.65}, "Sc2": {"Vzz_1e21_V_per_m2": -0.8, "asymmetry": 0.0, "Vzz_axis": "along c (towards a neighbouring Sc)", "isotope": "45Sc", "quadrupole_coupling_size_MHz": 4.28, "highest_NQR_line_MHz": 0.917}, "Sc3": {"Vzz_1e21_V_per_m2": -0.35, "asymmetry": 0.0, "Vzz_axis": "along c (towards a neighbouring Ni)", "isotope": "45Sc", "quadrupole_coupling_size_MHz": 1.86, "highest_NQR_line_MHz": 0.398}, "Ni": {"Vzz_1e21_V_per_m2": 0.51, "asymmetry": 0.0, "isotope": "61Ni", "quadrupole_coupling_size_MHz": 2.01, "highest_NQR_line_MHz": 1.01}, "Zn1": {"Vzz_1e21_V_per_m2": -1.87, "asymmetry": 0.0, "isotope": "67Zn", "quadrupole_coupling_size_MHz": 5.51, "highest_NQR_line_MHz": 1.65}, "Zn2": {"Vzz_1e21_V_per_m2": 2.97, "asymmetry": 0.0, "isotope": "67Zn", "quadrupole_coupling_size_MHz": 8.75, "highest_NQR_line_MHz": 2.63}, "Zn3": {"Vzz_1e21_V_per_m2": -1.45, "asymmetry": 0.47, "isotope": "67Zn", "quadrupole_coupling_size_MHz": 4.29, "highest_NQR_line_MHz": 1.24}, "Zn4": {"Vzz_1e21_V_per_m2": -3.47, "asymmetry": 0.33, "isotope": "67Zn", "quadrupole_coupling_size_MHz": 10.2, "highest_NQR_line_MHz": 3.01}}}, "structure": {"cell": {"a": 5.068, "c": 25.181}, "sites": [["Sc", "3a", 0, 0, 0], ["Sc", "3a", 0, 0, 0.1257], ["Sc", "3a", 0, 0, 0.5121], ["Ni", "3a", 0, 0, 0.6208], ["Zn", "3a", 0, 0, 0.3152], ["Zn", "3a", 0, 0, 0.8166], ["Zn", "9b", 0.1664, 0.8336, 0.9008], ["Zn", "9b", 0.1675, 0.8325, 0.3976]], "relaxed_in": "r²SCAN", "starting_structure": "a calculated one from the Alexandria database"}, "ground_state": {"method": "r²SCAN", "program": "our DFT code", "energy_above_hull_meV_per_atom": 69, "magnetic_order": "none"}, "run_times": {"this_property": ["Our DFT code, r²SCAN single point with electric field gradients (12 atoms, 1,323 k-points): 13 s on 16 vCPUs (AMD EPYC).", "Our DFT code, r²SCAN single point with electric field gradients (12 atoms, 500 k-points): 43 s on 4 vCPUs (AMD EPYC).", "Together these used 6.3 vCPU-minutes."]}}